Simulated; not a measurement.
{"formula": "LuAgSe2", "space_group": "P2_12_12_1", "property": "effective masses", "method": {"name": "r²SCAN without spin–orbit coupling or phonons, as the bare bands' conductivity masses, averaged over each edge's carriers at 300 K", "program": "The DFT code and BoltzTraP2 26.3.1", "known_error": "In our tests against HSE06 with spin–orbit coupling, r²SCAN's mean masses were 8% off for the electrons of 12 semiconductors and 13% off for the holes of nine, which were mostly too light."}, "notes": ["A carrier's mass is the harmonic mean over directions.", "The distance to the next band is the least at one k-point, among the states within 0.1 eV of the edge.", "The remaining notes are on the crystal's structure and ground state.", "r²SCAN puts Cu's and Ag's filled d levels too high, so such a compound's gap is typically 0.6 to 1.1 eV too narrow, and can close."], "values": {"electron_mass_mₑ": 0.8, "electron_masses_by_direction_mₑ": {"along a": 0.37, "along b": 1.6, "along c": 2.1}, "electron_density_of_states_mass_mₑ": 1.1, "effective_density_of_conduction_states_at_300_K_per_cm3": 2.8e+19, "conduction_bottom_at": "Γ", "distance_to_the_next_conduction_band_eV": 0.01, "hole_mass_mₑ": 0.62, "hole_masses_by_direction_mₑ": {"along b": 0.45, "along c": 0.63, "along a": 0.97}, "hole_density_of_states_mass_mₑ": 0.63, "effective_density_of_valence_states_at_300_K_per_cm3": 1.3e+19, "valence_top_at": "Γ", "distance_to_the_next_valence_band_eV": 0.26}, "structure": {"cell": {"a": 4.143, "b": 6.815, "c": 13.558}, "sites": [["Ag", "4a", 0.013, 0.2081, 0.377], ["Lu", "4a", 0.2283, 0.7109, 0.3711], ["Se", "4a", 0.2274, 0.585, 0.7261], ["Se", "4a", 0.2323, 0.9827, 0.528]], "relaxed_in": "r²SCAN", "starting_structure": "a calculated one from the Materials Project"}, "ground_state": {"method": "r²SCAN", "program": "dft", "energy_above_hull_meV_per_atom": 6, "magnetic_order": "none"}, "run_times": {"this_property": ["r²SCAN single point with band energies, 6 runs (16 atoms, 24 k-points): from 18 s (bands at 35 k-points) to 1.7 min (bands at 320 k-points) on 16 vCPUs (AMD EPYC), summing to 6.2 min.", "BoltzTraP2, band interpolation and Boltzmann transport (16 atoms, 7 bands, 447 irreducible k-points): 15 s on 4 vCPUs (Intel Xeon).", "Together these used 1.7 vCPU-hours."]}}